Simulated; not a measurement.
{"formula": "La5Ni2In", "space_group": "I4/mcm", "property": "magnetic moments under pressure", "method": {"name": "r²SCAN, from cells of slightly less and more volume with the shape and atoms relaxed, at 0 K", "program": "dft", "known_error": "In our tests of r²SCAN on three strongly magnetic metals, the net moment's fall with pressure was within 12% of the measured one in two of them, but three times too small in YFe₂, and in 29 crystals whose d ln m/d ln V was 1 or more, another meta-GGA found no magnetic order in half, and typically differed by a factor of two in the rest."}, "caution": "Some of these results are doubtful; see the notes after them.", "structure": {"cell": {"a": 8.108, "c": 13.856}, "sites": [["La", "4c", 0, 0, 0], ["La", "16l", 0.1567, 0.6567, 0.1354], ["Ni", "8h", 0.3778, 0.8778, 0], ["In", "4a", 0, 0, 0.25]], "relaxed_in": "r²SCAN", "starting_structure": "a calculated one from the Alexandria database"}, "values": {"log_moment_slope_with_log_volume": 2.7, "hydrostatic_bulk_modulus_GPa": 43.9}, "ground_state": {"method": "r²SCAN", "program": "dft", "energy_above_hull_meV_per_atom": 38, "magnetic_order": "ferromagnetic", "kind_of_order_is_decided_in_this_method": false}, "notes_on_the_results": {"notes": ["With 2% less and more volume (steps of 0.02 in ln V), and the shape and atoms relaxed, in the same magnetic order, the pressure changes by +0.91 and −0.84 GPa, which is a bulk modulus of 43.9 GPa. Each 1% of volume changes a by 0.30% and c by 0.39%.", "The integral of the spin density's size, which is 0.15 μB per atom, changes by −5.27% when squeezed and by +5.51% when stretched, so d ln m/d ln V is 2.70. The net moment changes by −0.051 and +0.062 μB per formula unit.", "In this method a strain lowers the structure's energy, so it is mechanically unstable, and these results are for it with its symmetry kept.", "The remaining notes are on the crystal's structure and ground state.", "The magnetic order is undecided, since the lowest states are too close to rank with confidence. DFT often gives a metal weak moments that the real one lacks, so this one's may not be real."]}, "run_times": {"this_property": ["r²SCAN relaxation in a fixed cell, 6 runs (16 atoms, 200 k-points, spin-polarised): from 1.8 min (1 step) to 3.8 min (3 steps) on 16 vCPUs (Intel Xeon), summing to 16 min."]}}